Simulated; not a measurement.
{"formula": "CsRbEu2Sb2", "space_group": "P4mm", "property": "Mössbauer parameters", "of": {"nucleus": "121Sb"}, "method": {"name": "r²SCAN+rVV10", "program": "dft", "known_error": "In our tests its isomer shifts missed 16 measured ones by 0.5 mm/s on average, and its quadrupole couplings missed 83 measured ones of various elements, three of them Sb's, by 10% in the median."}, "notes": ["The parameters are for atoms at rest. Velocities are for the γ ray of 37.13 keV. The coupling is eQVzz, for the ground level's tabulated quadrupole moment Q of −543 mb (Stone, IAEA, INDC(NDS)-0833, 2021). A site's number counts its element's sites in the structure's order.", "The hyperfine field rests on the calculated magnetic order, leaves out its orbital and dipolar parts, and isn't given as a value. At Sb in Pd₂MnSb it was 15% too large (Phys. Rev. C 13, OSTI 7362589).", "The isomer shift is against InSb, from the density at the nucleus by a straight line that is fitted to the measured shifts of 16 sites. In our tests that line put InSb itself at +0.47 mm/s, and not at zero. How well it ranks similar crystals hasn't been tested.", "Spin–orbit coupling is left out, which can move the gradients at and beside Eu and Sb. In our tests it moved some heavy elements' by next to nothing, and Bi's in Bi₂Se₃ by over half.", "The gradients are those of the magnetic state, whose order, uneven filling of the orbitals or slight distortion can give a site a gradient or an asymmetry that the structure's symmetry forbids.", "The remaining notes are on the crystal's structure and ground state.", "r²SCAN can make the volume of a compound of divalent Eu 5% too small.", "r²SCAN puts europium's filled 4f states too high, so the real gap may be much wider than r²SCAN's.", "With spin–orbit coupling a gap in r²SCAN+rVV10 is usually too narrow, so it needn't be nearer the real one than the gap without.", "r²SCAN+rVV10 can choose the wrong magnetic order, or give one to a crystal that really has none."], "caution": "The crystal's structure or ground state is in some doubt; see the notes after the results.", "values": {"sites": {"Sb1": {"isomer_shift_mm_per_s": 1.16, "quadrupole_coupling_mm_per_s": -1.74, "Vzz_1e21_V_per_m2": 3.97, "asymmetry": 0, "Vzz_axis": "along c", "contact_hyperfine_field_T": null}, "Sb2": {"isomer_shift_mm_per_s": 1.25, "quadrupole_coupling_mm_per_s": -2.65, "Vzz_1e21_V_per_m2": 6.05, "asymmetry": 0, "Vzz_axis": "along c", "contact_hyperfine_field_T": null}}, "mean_isomer_shift_mm_per_s": 1.2}, "structure": {"cell": {"a": 5.513, "c": 8.698}, "sites": [["Cs", "1a", 0, 0, 0], ["Rb", "1b", 0.5, 0.5, 0.2641], ["Eu", "2c", 0.5, 0, 0.6326], ["Sb", "1a", 0, 0, 0.434], ["Sb", "1b", 0.5, 0.5, 0.833]], "relaxed_in": "r²SCAN+rVV10", "starting_structure": "a calculated one from the Open Quantum Materials Database"}, "ground_state": {"method": "r²SCAN+rVV10", "program": "dft", "energy_above_hull_meV_per_atom": 19, "magnetic_order": "ferromagnetic", "kind_of_order_is_decided_in_this_method": false}, "notes_on_the_results": {"notes": ["At Sb1 the calculation gives a contact hyperfine field of −11.8 T, counted as positive along the crystal's net spin moment.", "At Sb2 the calculation gives a contact hyperfine field of −11.8 T, counted as positive along the crystal's net spin moment.", "By Löwdin's projections, Sb1's valence shell holds 1.55 s and 4.12 p electrons, of which the p orbital along the axis of Vzz holds 1.32 electrons, and the two across it 1.40 each on average; Sb2's valence shell holds 1.54 s and 4.07 p electrons, of which the p orbital along the axis of Vzz holds 1.35 electrons, and the two across it 1.36 each on average. These counts move charge from anions to cations, so they compare only between sites with like neighbours, and to about 0.03 electron. In our tests an imbalance of under 0.2 electron followed the gradient poorly. In a few test crystals an s electron was worth about −19 mm/s of shift, and a p electron +1.", "The remaining notes are on the crystal's structure and ground state.", "The magnetic order is undecided, since the lowest states are too close to rank with confidence.", "The gap depends on the order: in r²SCAN+rVV10 and on the same k-points, another state, with opposed spins and no net moment, has a gap that is 0.09 eV wider."]}, "run_times": {"this_property": ["r²SCAN+rVV10 single point with electric field gradients (6 atoms, 200 k-points, spin-polarised): 2.0 min on 4 vCPUs (Intel Xeon).", "r²SCAN+rVV10 single point (6 atoms, 200 k-points, spin-polarised): 2.8 min on 4 vCPUs (Intel Xeon).", "Together these used 19 vCPU-minutes."]}}